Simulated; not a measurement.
{"formula": "Tl2Cu3(AsF6)F6", "space_group": "R-3m", "property": "relaxed structure and formation energy", "method": {"name": "r²SCAN+rVV10", "program": "our DFT code", "known_error": "On layered crystals in our tests, it missed measured formation enthalpies by 0.08 eV per atom and volumes by 1.9% on average; but in 131 F-rich crystals, r²SCAN+rVV10, mostly without a U, made every volume smaller than the measured one, by 6% on average. Its competing phases and elements may have used any of our builds. Put on one zero, their energies agreed within 0.13 meV per atom in nine of ten, but about one magnetic run in fifty ended in another state."}, "notes": ["The values with spin–orbit coupling rest on a further run, with no atom moved and the spins started along c. All the others leave it out. In our tests on six compounds, our DFT code and VASP differed by 0.01 eV per atom on average in the coupling's effect on the formation energy.", "The hull is built from a list of measured and predicted phases of these elements, in the same method. Most of those were relaxed by a learned potential and then loosely by DFT, which in a few left the potential's cell as it was.", "In our tests the cohesive energies of 22 transition metals missed by 0.4 eV per atom on average, and a compound carries its elements' errors in proportion.", "Without spin–orbit coupling, which lowers free atoms of Tl, Pb, Bi and Po, the cohesive energy is too high.", "The states at the Fermi level are averaged over about 0.1 eV.", "A label such as F1 counts that element's sites, in the structure's order.", "The formation energy is relative to hcp Tl, fcc Cu, grey As and F₂ molecules.", "Our list of phases has no other structure of this formula, so none was compared.", "Without a U, r²SCAN+rVV10 can turn an insulating oxide or halide with moments into a metal.", "r²SCAN+rVV10 can give a metal moments that are too large, or that the real one lacks, and can choose the wrong order."], "caution": "Some of these results are doubtful; see the notes after them.", "values": {"formation_energy_eV_per_atom": -1.984, "energy_above_hull_meV_per_atom": 69, "cohesive_energy_eV_per_atom": 3.7, "band_gap_eV": 0.0, "states_at_fermi_level_per_eV_per_atom": 0.39, "unenhanced_sommerfeld_coefficient_mJ_per_K2_per_mol_of_atoms": 0.91, "density_g_per_cm3": 5.37, "volume_Å3_per_atom": 15.5, "magnetic_order": "ferromagnetic", "kind_of_order_is_decided_in_this_method": false, "net_moment_μB_per_formula_unit": 2.0, "formation_energy_with_spin_orbit_eV_per_atom": -1.962, "band_gap_with_spin_orbit_eV": 0.0, "states_at_fermi_level_with_spin_orbit_per_eV_per_atom": 0.38, "dimensions_of_bonding": 2, "is_polar": false, "nearest_neighbours_Å": {"As–F": 1.74, "Cu–F": 1.93, "Tl–F": 2.66}, "neighbours": {"Tl": "3 F at 2.66 Å [TlF₃ trigonal pyramid]", "Cu": "6 F (4 at 1.93 and 2 at 2.51 Å)", "As": "6 F at 1.74 Å [AsF₆ octahedron]", "F1": "1 As at 1.74 Å and 1 Cu at 2.51 Å (As–F–Cu 138°)", "F2": "2 Cu at 1.93 Å (124° apart) and 1 Tl at 2.66 Å"}, "shortest_distances_of_other_pairs_Å": {"Cu–Cu": 3.41, "Tl–Tl": 3.89, "Tl–Cu": 3.93}, "lowest_mixture_of_other_formulas": [{"formula": "TlAsF6", "space_group": "R-3", "share_of_atoms": 0.444, "formation_energy_eV_per_atom": -2.367, "structure_is_from": "the Materials Project"}, {"formula": "TlCuF3", "space_group": "I4/mcm", "share_of_atoms": 0.278, "formation_energy_eV_per_atom": -1.934, "structure_is_from": "our own calculations"}, {"formula": "CuF2", "space_group": "P2_1/c", "share_of_atoms": 0.25, "formation_energy_eV_per_atom": -1.855, "structure_is_from": "the Materials Project"}, {"formula": "Cu", "share_of_atoms": 0.028}], "energy_above_that_mixture_meV_per_atom": 69}, "structure": {"cell": {"a": 6.829, "c": 20.721}, "sites": [["Tl", "6c", 0, 0, 0.406], ["Cu", "9d", 0.5, 0, 0.5], ["As", "3a", 0, 0, 0], ["F", "18h", 0.1206, 0.8794, 0.9517], ["F", "18h", 0.1378, 0.8622, 0.1975]], "relaxed_in": "r²SCAN+rVV10", "before_relaxation": {"source": "a calculated one from the Alexandria database", "space_group": "R-3m", "cell": {"a": 6.983, "c": 21.903}, "sites": [["Tl", "6c", 0, 0, 0.4094], ["Cu", "9d", 0.5, 0, 0.5], ["As", "3a", 0, 0, 0], ["F", "18h", 0.1204, 0.8796, 0.9533], ["F", "18h", 0.1369, 0.8631, 0.1951]]}}, "notes_on_the_results": {"notes": ["DFT reaches this structure both by itself and after a learned potential has taken the relaxation's first steps. No distortion of lower symmetry was looked for, except any that an order of spins or orbitals brings, so the crystal may be unstable against one.", "Through its 3 F, Tl shares corners with 6 Cu. Through its 6 F, Cu shares corners with 4 Tl, 4 Cu (Cu–F–Cu 124°) and 2 As. Through its 6 F, As shares corners with 6 Cu.", "The strongest bonds, judged by their lengths, form layers and separate AsF₆ groups, and the shortest contact between those is Cu–F at 2.51 Å.", "The magnetic order is undecided, since the lowest states are too close to rank with confidence.", "Its Fermi level lies less than 0.1 eV above a gap of about 1.0 eV, with 1 electron between them for every 18 atoms, and about 0.8 eV below a gap of about 0.6 eV, with 2 holes between them for every 18 atoms."]}, "run_times": {"relaxation_and_ground_state": ["The learned potential PET-MAD, first guess at the structure, which DFT may not use (18 atoms): 12 s on 4 vCPUs (AMD EPYC).", "Our DFT code, r²SCAN+rVV10 single point, 3 runs (18 atoms): from 11 s (108 k-points, light settings) to 26 s (50 k-points, spin-polarised) on 4 vCPUs (Intel Xeon), summing to 63 s.", "Our DFT code, r²SCAN+rVV10 single point, 7 runs (spin-polarised, light settings): from 7 s (18 atoms, 108 k-points) to 33 s (36 atoms, 54 k-points) on 16 vCPUs (Intel Xeon), summing to 2.1 min.", "Our DFT code, r²SCAN+rVV10 relaxation, 5 runs (spin-polarised): from 23 s (18 atoms, 162 k-points, 8 steps) to 41 s (36 atoms, 200 k-points, 2 steps) on 16 vCPUs (Intel Xeon), summing to 2.5 min.", "Our DFT code, r²SCAN+rVV10 single point with band energies, 2 runs (18 atoms, 400 k-points, spin-polarised): 15 s (bands at 8 k-points) and 39 s (bands at 94 k-points) on 16 vCPUs (Intel Xeon).", "Our DFT code, r²SCAN+rVV10 single point with density of states (18 atoms, 108 k-points, 864-point k-mesh for the density of states, spin-polarised): 37 s on 16 vCPUs (Intel Xeon).", "Our DFT code, r²SCAN+rVV10+SOC single point with density of states (18 atoms, 108 k-points, 864-point k-mesh for the density of states): 1.8 min on 16 vCPUs (Intel Xeon).", "Together these used 2.2 vCPU-hours."]}}